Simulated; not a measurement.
{"formula": "YOF", "space_group": "Pbca", "property": "band gap under pressure", "method": {"name": "r²SCAN, from cells of slightly less and more volume with the shape and atoms relaxed, at 0 K", "program": "dft", "known_error": "In our tests of r²SCAN on nine mostly stiff crystals without moments, the gap's dE/d ln V was on average 1.0 eV from the measured one and its dE/dP 7 meV per GPa, though a soft crystal's error per GPa can be many times that."}, "notes": ["The remaining notes are on the crystal's structure and ground state.", "The gap in r²SCAN is typically 20 to 30% too narrow, by our tests."], "structure": {"cell": {"a": 5.427, "b": 10.813, "c": 10.738}, "sites": [["Y", "8c", 0.2115, 0.0139, 0.1257], ["Y", "8c", 0.2407, 0.2367, 0.3758], ["O", "8c", 0.0078, 0.6321, 0.5048], ["O", "8c", 0.019, 0.625, 0.2419], ["F", "8c", 0.0084, 0.6161, 0.9922], ["F", "8c", 0.0118, 0.1253, 0.742]], "relaxed_in": "r²SCAN", "starting_structure": "a calculated one from the Open Quantum Materials Database"}, "values": {"gap_slope_with_pressure_meV_per_GPa": 9.5, "gap_slope_with_log_volume_eV": -1.37, "least_direct_gap_slope_with_log_volume_eV": -1.37, "hydrostatic_bulk_modulus_GPa": 144}, "ground_state": {"method": "r²SCAN", "program": "dft", "energy_above_hull_meV_per_atom": 23, "band_gap_eV": 5.48, "magnetic_order": "none"}, "notes_on_the_results": {"notes": ["With 2% less and more volume (steps of 0.02 in ln V), and the shape and atoms relaxed, the pressure changes by +3.02 and −2.74 GPa, which is a bulk modulus of 144 GPa. Each 1% of volume changes a by 0.33%, b by 0.34% and c by 0.32%.", "The r²SCAN gap changes by +29 meV when squeezed and by −26 meV when stretched, so dE/d ln V is −1.37 eV and dE/dP is 9.5 meV per GPa.", "The gap stays direct, so the least direct gap has nearly the same slope.", "The remaining notes are on the crystal's structure and ground state.", "The crystal lies 23 meV per atom above another structure of this formula, a measured one (COD 2106385) in space group R-3m."]}, "run_times": {"this_property": ["r²SCAN relaxation in a fixed cell, 6 runs (48 atoms, 72 k-points): from 23 s (1 step) to 57 s (4 steps) on 16 vCPUs, summing to 3.8 min.", "r²SCAN single point with band energies, 3 runs (48 atoms, 24 k-points, bands at 15 k-points): 10 to 18 s each on 16 vCPUs (Intel Xeon), summing to 44 s.", "Together these used 73 vCPU-minutes."]}}